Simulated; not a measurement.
{"formula": "TiAsTe", "space_group": "Immm", "property": "electric field gradients and quadrupole couplings", "method": {"name": "r²SCAN", "program": "dft", "known_error": "In our tests on 74 crystals, 83 quadrupole couplings of various elements lay typically 10% from the measured ones, and within 25% four times in five, though small ones can be far off."}, "notes": ["The gradients are for atoms at rest. Vzz is the tensor's principal value of largest size. A coupling is the size of eQVzz/h, for the isotope's tabulated quadrupole moment Q (Stone, IAEA, INDC(NDS)-0833, 2021).", "Spin–orbit coupling is left out, which can move the gradients at and beside Te. In our tests it moved some heavy elements' by next to nothing, and Bi's in Bi₂Se₃ by over half."], "caution": "Some of these results are doubtful; see the notes after them.", "structure": {"cell": {"a": 3.597, "b": 5.266, "c": 12.853}, "sites": [["Ti", "4i", 0, 0, 0.3823], ["As", "4g", 0, 0.2469, 0], ["Te", "4j", 0.5, 0, 0.2107]], "relaxed_in": "r²SCAN", "starting_structure": "a measured one from the Crystallography Open Database"}, "values": {"sites": {"Ti": {"Vzz_1e21_V_per_m2": -2.16, "asymmetry": 0.16, "isotope": "49Ti", "quadrupole_coupling_size_MHz": 12.9, "highest_NQR_line_MHz": 2.76}, "As": {"Vzz_1e21_V_per_m2": 20.5, "asymmetry": 0.16, "Vzz_axis": "along b (towards a neighbouring As)", "isotope": "75As", "quadrupole_coupling_size_MHz": 154, "highest_NQR_line_MHz": 77.4}, "Te": {"Vzz_1e21_V_per_m2": -9.96, "asymmetry": 0.81}}}, "ground_state": {"method": "r²SCAN", "program": "dft", "energy_above_hull_meV_per_atom": 14, "magnetic_order": "none"}, "notes_on_the_results": {"notes": ["By Löwdin's projections, As's p orbital along the axis of Vzz holds 0.98 electrons, and the two across it 1.32 each on average. These counts move charge from anions to cations, so they compare only between sites with like neighbours, and to about 0.03 electron. In our tests such counts followed large changes of a gradient, but not always those of about 10%.", "At Ti and Te, a coarser mesh of k-points may change the gradient by up to a quarter, or by 0.04 × 10²¹ V/m² where it is small.", "Where the asymmetry is near 1, Vzz's sign and axis say little."]}, "run_times": {"this_property": ["r²SCAN single point with electric field gradients (6 atoms, 3,888 k-points): 18 s on 16 vCPUs (AMD EPYC).", "r²SCAN single point with electric field gradients (6 atoms, 1,600 k-points): 26 s on 4 vCPUs (AMD EPYC).", "r²SCAN single point (6 atoms, 768 k-points): 25 s on 4 vCPUs (Intel Xeon).", "Together these used 8.2 vCPU-minutes."]}}